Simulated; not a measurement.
{"formula": "LaPt4Ag", "space_group": "F-43m", "property": "relaxed structure and formation energy", "method": {"name": "r²SCAN", "program": "our DFT code", "known_error": "On alloys and other crystals with few anions or none in our tests, it missed measured formation enthalpies by 0.05 eV per atom and volumes by 1.5% on average. Its competing phases and elements may have used any of our builds. Put on one zero, their energies agreed within 0.13 meV per atom in nine of ten, but about one magnetic run in fifty ended in another state."}, "notes": ["A learned potential took the relaxation's first steps, and DFT finished it. No distortion of lower symmetry was looked for, except any that an order of spins or orbitals brings, so the crystal may be unstable against one.", "The values with spin–orbit coupling rest on a further run, with no atom moved. All the others leave it out. In our tests on six compounds, our DFT code and VASP differed by 0.01 eV per atom on average in the coupling's effect on the formation energy.", "The hull is built from a list of measured and predicted phases of these elements, in the same method. Most of those were relaxed by a learned potential and then loosely by DFT, which in a few left the potential's cell as it was.", "In our tests the cohesive energies of 22 transition metals missed by 0.4 eV per atom on average, and a compound carries its elements' errors in proportion.", "The states at the Fermi level are averaged over about 0.1 eV.", "The formation energy is relative to double hcp La, fcc Pt and fcc Ag.", "Our list of phases has no other structure of this formula, so none was compared."], "structure": {"cell": {"a": 7.637}, "sites": [["La", "4a", 0, 0, 0], ["Pt", "16e", 0.6242, 0.6242, 0.6242], ["Ag", "4c", 0.25, 0.25, 0.25]], "relaxed_in": "r²SCAN", "before_relaxation": {"source": "a calculated one from the Alexandria database", "space_group": "F-43m", "cell": {"a": 7.682}, "sites": [["La", "4a", 0, 0, 0], ["Pt", "16e", 0.6244, 0.6244, 0.6244], ["Ag", "4c", 0.25, 0.25, 0.25]]}}, "values": {"formation_energy_eV_per_atom": -0.79, "energy_above_hull_meV_per_atom": 0, "cohesive_energy_eV_per_atom": 5.71, "band_gap_eV": 0.0, "states_at_fermi_level_per_eV_per_atom": 0.87, "unenhanced_sommerfeld_coefficient_mJ_per_K2_per_mol_of_atoms": 2.06, "density_g_per_cm3": 15.32, "volume_Å3_per_atom": 18.56, "magnetic_order": "none", "formation_energy_with_spin_orbit_eV_per_atom": -0.764, "band_gap_with_spin_orbit_eV": 0.0, "states_at_fermi_level_with_spin_orbit_per_eV_per_atom": 0.87, "dimensions_of_bonding": 3, "is_polar": false, "nearest_neighbours_Å": {"Pt–Pt": 2.68, "Pt–Ag": 3.16, "La–Pt": 3.17}, "neighbours": {"La": "12 Pt at 3.17 Å and 4 Ag at 3.31 Å", "Pt": "6 Pt (3 at 2.68 and 3 at 2.72 Å), 3 Ag at 3.16 Å and 3 La at 3.17 Å [icosahedron]", "Ag": "12 Pt at 3.16 Å and 4 La at 3.31 Å"}, "lowest_mixture_of_other_formulas": [{"formula": "LaPt5", "space_group": "P6/mmm", "share_of_atoms": 0.571, "formation_energy_eV_per_atom": -0.83, "structure_is_from": "the Materials Project"}, {"formula": "La3Pt8Ag", "space_group": "R3m", "share_of_atoms": 0.286, "formation_energy_eV_per_atom": -1.01, "structure_is_from": "Alexandria"}, {"formula": "Ag", "share_of_atoms": 0.143}], "energy_above_that_mixture_meV_per_atom": -27}, "notes_on_the_results": {"notes": ["The relaxed crystal is itself among the listed phases, one from Alexandria.", "No lower state came from starting with parallel spins."]}, "run_times": {"relaxation_and_ground_state": ["The learned potential PET-MAD, first guess at the structure, which DFT may not use (6 atoms): 13 s on 4 vCPUs (Intel Xeon).", "Our DFT code, r²SCAN single point, 5 runs (6 atoms): from 5 s (7×7×7 k-mesh, light settings) to 12 s (5×5×5 k-mesh, spin-polarised) on 4 vCPUs, summing to 45 s.", "Our DFT code, r²SCAN relaxation (6 atoms, 7×7×7 k-mesh, 6 steps): 15 s on 4 vCPUs (Intel Xeon).", "Our DFT code, r²SCAN single point with band energies (6 atoms, 432 k-points, bands at 72 k-points): 15 s on 4 vCPUs (Intel Xeon).", "Our DFT code, r²SCAN single point with density of states (6 atoms, 6×6×6 k-mesh, 12×12×12 k-mesh for the density of states): 9 s on 4 vCPUs (AMD EPYC).", "Our DFT code, r²SCAN+SOC single point with density of states (6 atoms, 6×6×6 k-mesh, 12×12×12 k-mesh for the density of states): 7 s on 16 vCPUs (AMD EPYC).", "Together these used 8.3 vCPU-minutes."]}}